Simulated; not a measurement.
{"formula": "Na6RhF12", "space_group": "P-1", "property": "orbital make-up of the electronic states", "method": {"name": "r²SCAN, with Löwdin's projections of the states", "program": "our DFT code", "known_error": "In our tests on 61 crystals, our DFT code and VASP agreed within 0.05 eV on a centre and 1 point on a share nine times in ten, but another choice of orbitals often changes a share by 10 to 60% of itself, and typically moves a centre by 0.1 eV, or by 0.3 for an early metal's d and 0.7 for a metal's p."}, "notes": ["Our DFT code projects the states on free atoms' orbitals, made orthogonal by Löwdin's method, and our own script averages over energy, so counts and shares are approximate.", "A shell's centre is the mean energy of the middle 80% of its filled states, over all its element's atoms, and its marks are the means around their 10% and 90% points. Its count includes its share of the bonds, so a formally empty shell has one too.", "What a shell has below the lowest energy that is counted, as in the 2s bands of N, O and F, is left out, so its count can be short.", "Energies are from the valence-band top, and states are counted down to −12 eV. A shell may have gaps between its marks, so its centre is a mean and needn't be a level. Weight in a distant band can pull a mark far out, and the centre too.", "The shares of the highest filled and the lowest empty state are means over any states that are degenerate with them. Those within 0.3 eV can differ, since a flatter band nearby can outweigh that state.", "The rest of the states lies in shells that aren't named, such as most elements' outer s, or in no orbital, as between the atoms. Most metals' empty p shells aren't projected on, so their neighbours' counts and shares take in part of that weight.", "The remaining notes are on the crystal's structure and ground state.", "r²SCAN can choose the wrong magnetic order, or give one to a crystal that really has none."], "caution": "The crystal's structure or ground state is in some doubt; see the notes after the results.", "structure": {"cell": {"a": 6.249, "b": 6.482, "c": 6.783, "alpha": 97.74, "beta": 104.57, "gamma": 93.64}, "sites": [["Na", "2i", 0.1912, 0.6113, 0.3256], ["Na", "2i", 0.3237, 0.135, 0.5792], ["Na", "2i", 0.3848, 0.6644, 0.8518], ["Rh", "1a", 0, 0, 0], ["F", "2i", 0.002, 0.7081, 0.9221], ["F", "2i", 0.0627, 0.9554, 0.2799], ["F", "2i", 0.1306, 0.4337, 0.5818], ["F", "2i", 0.2977, 0.0349, 0.012], ["F", "2i", 0.4225, 0.818, 0.5954], ["F", "2i", 0.4604, 0.6312, 0.1782]], "relaxed_in": "r²SCAN", "starting_structure": "a calculated one from the Alexandria database"}, "values": {"filled_shells": {"Rh 4d": {"electrons_per_atom": 6.4, "centre_eV": -4.5, "lower_mark_eV": -6.8, "upper_mark_eV": -0.5}, "F 2p": {"electrons_per_atom": 5.6, "centre_eV": -2.21, "lower_mark_eV": -5.1, "upper_mark_eV": -0.4}}, "shares_within_0.3_eV_of_the_valence_band_top_percent": {"F 2p": 92, "Rh 4d": 7, "the rest": 1}, "shares_within_0.3_eV_of_the_conduction_band_bottom_percent": {"Rh 4d": 51, "F 2p": 47, "the rest": 1}, "shares_of_the_highest_filled_state_percent": {"F 2p": 99, "the rest": 1}, "shares_of_the_lowest_empty_state_percent": {"Rh 4d": 53, "F 2p": 46, "the rest": 1}, "other_spins_edge_below_the_valence_band_top_eV": 0.18, "other_spins_edge_above_the_conduction_band_bottom_eV": 2.36, "top_and_bottom_have_opposite_spins": false}, "ground_state": {"method": "r²SCAN", "program": "our DFT code", "energy_above_hull_meV_per_atom": 47, "magnetic_order": "ferromagnetic", "kind_of_order_is_decided_in_this_method": false}, "notes_on_the_results": {"notes": ["The remaining notes are on the crystal's structure and ground state.", "The crystal's relaxation began in space group R-3 with 19 atoms in the primitive cell, and didn't keep that symmetry.", "The magnetic order is undecided, since the orders that were compared may have ended in different structures or states.", "Without a U, the gap in r²SCAN of a compound with moments on an open d shell can be several times too narrow.", "The ground state leaves out spin–orbit coupling, which is strong on Rh, and can change or remove the moments, and with them the order and any gap."]}, "run_times": {"this_property": ["Our DFT code, r²SCAN single point with density of states (76 atoms, 75 k-points, 270-point k-mesh for the density of states, spin-polarised): 53 min on 16 vCPUs (Intel Xeon)."]}}